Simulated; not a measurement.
{"formula": "Rb3NaCe2Te6", "space_group": "C2/m", "property": "orbital make-up of the electronic states", "method": {"name": "r²SCAN+rVV10, with Löwdin's projections of the states", "program": "our DFT code", "known_error": "In our tests on 61 crystals, our DFT code and VASP agreed within 0.05 eV on a centre and 1 point on a share nine times in ten, but another choice of orbitals often changes a share by 10 to 60% of itself, and typically moves a centre by 0.1 eV, or by 0.3 for an early metal's d and 0.7 for a metal's p."}, "notes": ["Our DFT code projects the states on free atoms' orbitals, made orthogonal by Löwdin's method, and our own script averages over energy, so counts and shares are approximate.", "A shell's centre is the mean energy of the middle 80% of its filled states, over all its element's atoms, and its marks are the means around their 10% and 90% points. Its count includes its share of the bonds, so a formally empty shell has one too.", "Energies are from the valence-band top, and states are counted down to −12 eV, or −17 for Rb 4p, Ce 5d, Te 5s and Te 5p. A shell may have gaps between its marks, so its centre is a mean and needn't be a level. Weight in a distant band can pull a mark far out, and the centre too.", "The shares of the highest filled and the lowest empty state are means over any states that are degenerate with them. Those within 0.3 eV can differ, since a flatter band nearby can outweigh that state.", "The rest of the states lies in shells that aren't named, such as most elements' outer s, or in no orbital, as between the atoms. Most metals' empty p shells aren't projected on, so their neighbours' counts and shares take in part of that weight.", "The d shell of Ce is wide enough to take in part of the neighbours' states, so its weight in the filled states can be too high.", "These states are calculated without spin–orbit coupling, which would split Ce 4f, Rb 4p and Te 5p.", "The remaining notes are on the crystal's structure and ground state.", "r²SCAN leaves the 4f electron of trivalent Ce at the Fermi level, which can make an insulator a metal. A partly filled 4f shell has several states in r²SCAN, and a calculation can end in one that is up to 0.1 eV per atom above the lowest.", "Without spin–orbit coupling, a narrow gap in r²SCAN+rVV10 of a compound of Sb, Te, Hg or Tl can be too wide as well as too narrow.", "With spin–orbit coupling a gap in r²SCAN+rVV10 is usually too narrow, so it needn't be nearer the real one than the gap without."], "caution": "The crystal's structure or ground state is in some doubt; see the notes after the results.", "values": {"filled_shells": {"Rb 4p": {"electrons_per_atom": 6.0, "centre_eV": -10.65, "lower_mark_eV": -10.8, "upper_mark_eV": -10.3}, "Ce 5d": {"electrons_per_atom": 2.1, "centre_eV": null, "lower_mark_eV": null, "upper_mark_eV": -0.7}, "Ce 4f": {"electrons_per_atom": 1.1, "centre_eV": -0.34, "lower_mark_eV": -0.9, "upper_mark_eV": -0.1}, "Te 5s": {"electrons_per_atom": 1.7, "centre_eV": -9.41, "lower_mark_eV": -10.1, "upper_mark_eV": -9.2}, "Te 5p": {"electrons_per_atom": 4.7, "centre_eV": -0.99, "lower_mark_eV": -1.9, "upper_mark_eV": -0.2}}, "shares_within_0.3_eV_of_the_valence_band_top_percent": {"Te 5p": 80, "Ce 4f": 16, "Ce 5d": 2, "the rest": 2}, "shares_within_0.3_eV_of_the_conduction_band_bottom_percent": {"Ce 4f": 96, "Te 5p": 2, "Ce 5d": 1, "the rest": 1}, "shares_of_the_highest_filled_state_percent": {"Te 5p": 76, "Ce 4f": 21, "Ce 5d": 1, "the rest": 1}, "shares_of_the_lowest_empty_state_percent": {"Ce 4f": 100}}, "structure": {"cell": {"a": 7.982, "b": 13.817, "c": 8.754, "beta": 107.56}, "sites": [["Rb", "2a", 0, 0, 0], ["Rb", "4g", 0, 0.3417, 0], ["Na", "2d", 0, 0.5, 0.5], ["Ce", "4h", 0, 0.1676, 0.5], ["Te", "4i", 0.216, 0, 0.6993], ["Te", "8j", 0.2443, 0.3239, 0.7043]], "relaxed_in": "r²SCAN+rVV10", "starting_structure": "a calculated one from the Alexandria database"}, "ground_state": {"method": "r²SCAN+rVV10", "program": "our DFT code", "energy_above_hull_meV_per_atom": 50, "magnetic_order": "none"}, "notes_on_the_results": {"notes": ["Part of Ce 5d lies far down, among the s bands, which pull its lower mark down to −8.4 eV, and can pull its centre too, which comes out at −2.01 eV, so neither is given as a value.", "The highest energy at which Rb 4p holds most of the states is −10.49 eV, and the next band begins 0.40 eV above that.", "The remaining notes are on the crystal's structure and ground state.", "Its Ce comes out tetravalent, with no moment, which is doubtful in a compound without N, O, F or Cl: in our tests Ce was trivalent in all 30 such compounds that had a gap and a measured structure, though most of their formulas ask for that. So the real crystal, if it exists, may have moments on Ce, and then a narrower gap or none, whatever the method's usual error."]}, "run_times": {"this_property": ["Our DFT code, r²SCAN+rVV10 single point with density of states (12 atoms, 100 k-points, 567-point k-mesh for the density of states): 48 s on 16 vCPUs (AMD EPYC)."]}}